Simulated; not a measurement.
{"formula": "Bi6HgO4(AsO4)4", "space_group": "P-1", "property": "electric field gradients and quadrupole couplings", "method": {"name": "r²SCAN", "program": "dft", "known_error": "These runs use's own PAW data, which differ from the ground state's."}, "notes": ["Spin–orbit coupling is left out, which can move the gradients at and beside Bi and Hg. In our tests it moved some heavy elements' by next to nothing, and Bi's in Bi₂Se₃ by over half.", "We haven't compared a gradient at Hg with measurement, so the known error doesn't cover it.", "The remaining notes are on the crystal's structure and ground state.", "With spin–orbit coupling a gap in r²SCAN is usually too narrow, so it needn't be nearer the real one than the gap without."], "caution": "Some of these results are doubtful; see the notes after them.", "structure": {"cell": {"a": 7.056, "b": 7.698, "c": 9.441, "alpha": 105.25, "beta": 95.53, "gamma": 111.57}, "sites": [["Bi", "2i", 0.1943, 0.712, 0.6728], ["Bi", "2i", 0.3469, 0.1346, 0.5142], ["Bi", "2i", 0.4348, 0.7868, 0.0723], ["Hg", "1a", 0, 0, 0], ["As", "2i", 0.0567, 0.2647, 0.7673], ["As", "2i", 0.3464, 0.396, 0.254], ["O", "2i", 0.0707, 0.8138, 0.4142], ["O", "2i", 0.1042, 0.8342, 0.1238], ["O", "2i", 0.1201, 0.2321, 0.2724], ["O", "2i", 0.1538, 0.5136, 0.8354], ["O", "2i", 0.2451, 0.1772, 0.7593], ["O", "2i", 0.3397, 0.9058, 0.8926], ["O", "2i", 0.3565, 0.3215, 0.0703], ["O", "2i", 0.3528, 0.6253, 0.3067], ["O", "2i", 0.4486, 0.9637, 0.6283], ["O", "2i", 0.4497, 0.6026, 0.6336]], "relaxed_in": "r²SCAN", "starting_structure": "a guess, made by putting other elements into another crystal's structure, and relaxing or resizing it with learned potentials"}, "values": {"sites": {"Bi1": {"Vzz_1e21_V_per_m2": -60.3, "asymmetry": 0.45, "Vzz_axis": "at 17° to its shortest bond (to O)", "isotope": "209Bi", "quadrupole_coupling_size_MHz": 615, "highest_NQR_line_MHz": 101}, "Bi2": {"Vzz_1e21_V_per_m2": -48.7, "asymmetry": 0.21, "Vzz_axis": "at 18° to its shortest bond (to O)", "isotope": "209Bi", "quadrupole_coupling_size_MHz": 496, "highest_NQR_line_MHz": 82.4}, "Bi3": {"Vzz_1e21_V_per_m2": -35.8, "asymmetry": 0.29, "Vzz_axis": "at 27° to its shortest bond (to O)", "isotope": "209Bi", "quadrupole_coupling_size_MHz": 365, "highest_NQR_line_MHz": 60.4}, "Hg": {"Vzz_1e21_V_per_m2": -32.3, "asymmetry": 0.88, "isotope": "201Hg", "quadrupole_coupling_size_MHz": 302, "highest_NQR_line_MHz": 169}, "As1": {"Vzz_1e21_V_per_m2": -2.3, "asymmetry": 0.42, "isotope": "75As", "quadrupole_coupling_size_MHz": 17.3, "highest_NQR_line_MHz": 8.92}, "As2": {"Vzz_1e21_V_per_m2": 2.94, "asymmetry": 0.85, "isotope": "75As", "quadrupole_coupling_size_MHz": 22.1, "highest_NQR_line_MHz": 12.3}, "O1": {"Vzz_1e21_V_per_m2": 12.3, "asymmetry": 0.48, "isotope": "17O", "quadrupole_coupling_size_MHz": 7.62, "highest_NQR_line_MHz": 2.2}, "O2": {"Vzz_1e21_V_per_m2": 12.0, "asymmetry": 0.94, "isotope": "17O", "quadrupole_coupling_size_MHz": 7.44, "highest_NQR_line_MHz": 1.99}, "O3": {"Vzz_1e21_V_per_m2": 11.7, "asymmetry": 0.1, "isotope": "17O", "quadrupole_coupling_size_MHz": 7.27, "highest_NQR_line_MHz": 2.18}, "O4": {"Vzz_1e21_V_per_m2": 12.7, "asymmetry": 0.44, "isotope": "17O", "quadrupole_coupling_size_MHz": 7.84, "highest_NQR_line_MHz": 2.27}, "O5": {"Vzz_1e21_V_per_m2": 12.1, "asymmetry": 0.28, "isotope": "17O", "quadrupole_coupling_size_MHz": 7.48, "highest_NQR_line_MHz": 2.21}, "O6": {"Vzz_1e21_V_per_m2": -6.18, "asymmetry": 0.7, "isotope": "17O", "quadrupole_coupling_size_MHz": 3.82, "highest_NQR_line_MHz": 1.06}, "O7": {"Vzz_1e21_V_per_m2": 12.1, "asymmetry": 0.11, "isotope": "17O", "quadrupole_coupling_size_MHz": 7.49, "highest_NQR_line_MHz": 2.24}, "O8": {"Vzz_1e21_V_per_m2": 11.9, "asymmetry": 0.35, "isotope": "17O", "quadrupole_coupling_size_MHz": 7.39, "highest_NQR_line_MHz": 2.16}, "O9": {"Vzz_1e21_V_per_m2": -4.5, "asymmetry": 0.2, "isotope": "17O", "quadrupole_coupling_size_MHz": 2.79, "highest_NQR_line_MHz": 0.83}, "O10": {"Vzz_1e21_V_per_m2": 12.5, "asymmetry": 0.13, "isotope": "17O", "quadrupole_coupling_size_MHz": 7.72, "highest_NQR_line_MHz": 2.31}}}, "ground_state": {"method": "r²SCAN", "program": "dft", "energy_above_hull_meV_per_atom": 0, "magnetic_order": "none"}, "notes_on_the_results": {"notes": ["The gradients are for atoms at rest. Vzz is the tensor's principal value of largest size. A coupling is the size of eQVzz/h, for the isotope's tabulated quadrupole moment Q (Stone, IAEA, INDC(NDS)-0833, 2021, and for Bi arXiv:2503.19488). A site's number counts its element's sites in the structure's order.", "By Löwdin's projections in the DFT code, Bi1's p orbital along the axis of Vzz holds 0.64 electrons, and the two across it 0.48 each on average; Bi2's p orbital along the axis of Vzz holds 0.61 electrons, and the two across it 0.49 each on average; Bi3's p orbital along the axis of Vzz holds 0.55 electrons, and the two across it 0.47 each on average. These counts move charge from anions to cations, so they compare only between sites with like neighbours, and to about 0.03 electron. In our tests an imbalance of under 0.2 electron followed the gradient poorly.", "Where the asymmetry is near 1, Vzz's sign and axis say little.", "The remaining notes are on the crystal's structure and ground state.", "The ground state's band edges weren't searched for again with spin–orbit coupling, so its gap with that may be too wide.", "Without spin–orbit coupling, a wide gap in r²SCAN of an oxide of Bi is typically within about 10% of the measured edge of absorption."]}, "run_times": {"this_property": ["r²SCAN single point with electric field gradients (31 atoms, 100 k-points): 57 s on 4 vCPUs (Intel Xeon).", "r²SCAN single point (31 atoms, 100 k-points): 49 s on 16 vCPUs (Intel Xeon).", "Together these used 17 vCPU-minutes."]}}